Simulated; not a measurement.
{"formula": "K2AgYCl6", "space_group": "P2_1/c", "property": "band gap", "method": {"name": "HSE06, without phonons or spin–orbit coupling, but for the values that name the coupling", "program": "dft"}, "notes": ["Coordinates of k are in the reciprocal axes of the conventional cell."], "structure": {"cell": {"a": 7.039, "b": 7.545, "c": 12.23, "beta": 123.69}, "sites": [["K", "4e", 0.2179, 0.0816, 0.7485], ["Ag", "2a", 0, 0, 0], ["Y", "2d", 0.5, 0, 0.5], ["Cl", "4e", 0.1438, 0.187, 0.45], ["Cl", "4e", 0.2677, 0.703, 0.4492], ["Cl", "4e", 0.357, 0.0255, 0.2515]], "relaxed_in": "r²SCAN+rVV10", "starting_structure": "a calculated one from the Alexandria database"}, "values": {"band_gap_eV": 5.21, "gap_type": "indirect", "valence_top_at": "zone-boundary point k = (0, 0.5, 0.5)", "conduction_bottom_at": "zone-boundary point k = (0.5, 0.5, −0.5)", "least_direct_gap_eV": 5.43, "least_direct_gap_at": "Γ", "band_gap_with_spin_orbit_eV": 5.17}, "ground_state": {"method": "r²SCAN+rVV10", "program": "dft", "energy_above_hull_meV_per_atom": 23, "band_gap_eV": 4.1, "magnetic_order": "none"}, "notes_on_the_results": {"notes": ["The gap with spin–orbit coupling is HSE06's, less the 0.04 eV that the coupling takes from the gap in r²SCAN on this structure."], "on_the_method": {"known_error": "In our tests on ten ionic halides to which it gave 4 to 6 eV, HSE06 was 1.1 to 2.6 eV narrower than the measured band gap."}}, "run_times": {"this_property": ["HSE06 single point with band energies (20 atoms, 12 k-points, bands at 7 k-points): 28 s on 16 vCPUs (AMD EPYC).", "r²SCAN single point (20 atoms, 24 k-points): 36 s on 4 vCPUs (Intel Xeon).", "r²SCAN single point (20 atoms, 72 k-points): 8 s on 16 vCPUs (AMD EPYC).", "r²SCAN single point with band energies, 2 runs (20 atoms, 24 k-points): 19 s (bands at 50 k-points) and 37 s (bands at 54 k-points) on 16 vCPUs (Intel Xeon).", "r²SCAN+SOC single point with band energies (20 atoms, 24 k-points, with a search for the band edges over many further k-points): 21 s on 16 vCPUs (AMD EPYC).", "Together these used 33 vCPU-minutes.", "Of these, the runs added for a study of the band edges with spin–orbit coupling (methods run: r²SCAN, r²SCAN+SOC) used 25 vCPU-minutes.", "A calculation may also rest on runs that weren't added for it."]}}